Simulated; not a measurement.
{"formula": "TlSrPS4", "space_group": "Pnma", "property": "Bader charges", "method": {"name": "r²SCAN+rVV10, with Bader's analysis of the density", "program": "our DFT code", "known_error": "In our tests on over 100 crystals, our DFT code's and VASP's mean charges of an element differed by 0.01 e in the median, and by about 0.3 e at most, in perchlorates, where our DFT code's match a calculation with all the electrons."}, "notes": ["A Bader charge is not an oxidation state: in a salt it's usually smaller, and in an alloy it also counts how the atoms share the space.", "Our own script averages the atoms' charges, and gives any maximum of the density on a bond between two like atoms of a non-metal or metalloid to those atoms.", "The values leave out spin–orbit coupling.", "The remaining notes are on the crystal's structure and ground state.", "The gap in r²SCAN+rVV10 is typically 20 to 30% too narrow, by our tests.", "With spin–orbit coupling a gap in r²SCAN+rVV10 is usually too narrow, so it needn't be nearer the real one than the gap without."], "values": {"mean_charges_e": {"Tl": 0.67, "Sr": 1.57, "P": 1.57, "S": -0.95}, "mean_basin_volumes_Å3": {"Tl": 30.4, "Sr": 18.7, "P": 9.9, "S": 29.5}}, "structure": {"cell": {"a": 12.415, "b": 6.585, "c": 8.667}, "sites": [["Tl", "4c", 0.1057, 0.25, 0.1256], ["Sr", "4c", 0.1373, 0.25, 0.6094], ["P", "4c", 0.3486, 0.25, 0.8754], ["S", "4c", 0.432, 0.25, 0.0786], ["S", "4c", 0.4452, 0.25, 0.6853], ["S", "8d", 0.2489, 0.0019, 0.8655]], "relaxed_in": "r²SCAN+rVV10", "starting_structure": "a measured one from the Crystallography Open Database"}, "ground_state": {"method": "r²SCAN+rVV10", "program": "our DFT code", "energy_above_hull_meV_per_atom": 0, "magnetic_order": "none"}, "run_times": {"this_property": ["Our DFT code, r²SCAN+rVV10 single point with Bader charges (28 atoms, 72 k-points): 23 s on 16 vCPUs (AMD EPYC)."]}}